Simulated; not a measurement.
{"formula": "SrRh2GaGe", "space_group": "P4/nmm", "property": "Bader charges", "method": {"name": "r²SCAN, with Bader's analysis of the density", "program": "our DFT code", "known_error": "In our tests on over 100 crystals, our DFT code's and VASP's mean charges of an element differed by 0.01 e in the median, and by about 0.3 e at most, in perchlorates, where our DFT code's match a calculation with all the electrons."}, "notes": ["Sites are numbered by element in the order of the structure's list, and are given only where an element's atoms differ by 0.05 e or more.", "A Bader charge is not an oxidation state: in a salt it's usually smaller, and in an alloy it also counts how the atoms share the space.", "Our own script averages the atoms' charges, and gives any maximum of the density on a bond between two like atoms of a non-metal or metalloid to those atoms.", "Electrons between the atoms, as in an electride, count as an atom's unless the density has a maximum there."], "structure": {"origin_choice": 2, "cell": {"a": 4.254, "c": 10.336}, "sites": [["Sr", "2c", 0.25, 0.25, 0.2487], ["Rh", "2a", 0.75, 0.25, 0], ["Rh", "2c", 0.25, 0.25, 0.6316], ["Ga", "2b", 0.75, 0.25, 0.5], ["Ge", "2c", 0.25, 0.25, 0.8766]], "relaxed_in": "r²SCAN", "starting_structure": "a calculated one from the Open Quantum Materials Database"}, "values": {"mean_charges_e": {"Sr": 1.39, "Rh": -0.84, "Ga": 0.29, "Ge": 0.01}, "charges_of_unlike_sites_e": {"Rh1": -0.62, "Rh2": -1.07}, "mean_basin_volumes_Å3": {"Sr": 17.3, "Rh": 21.5, "Ga": 15.8, "Ge": 17.4}}, "ground_state": {"method": "r²SCAN", "program": "our DFT code", "energy_above_hull_meV_per_atom": 24, "magnetic_order": "none"}, "run_times": {"this_property": ["Our DFT code, r²SCAN single point with Bader charges (10 atoms, 486 k-points): 36 s on 4 vCPUs (AMD EPYC)."]}}